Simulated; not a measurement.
{"formula": "CsRh(HF2)F4", "space_group": "P-1", "property": "orbital make-up of the electronic states", "method": {"name": "r²SCAN, with Löwdin's projections of the states", "program": "our DFT code", "known_error": "In our tests on 61 crystals, our DFT code and VASP agreed within 0.05 eV on a centre and 1 point on a share nine times in ten, but another choice of orbitals often changes a share by 10 to 60% of itself, and typically moves a centre by 0.1 eV, or by 0.3 for an early metal's d and 0.7 for a metal's p."}, "notes": ["Our DFT code projects the states on free atoms' orbitals, made orthogonal by Löwdin's method, and our own script averages over energy, so counts and shares are approximate.", "A shell's centre is the mean energy of the middle 80% of its filled states, over all its element's atoms, and its marks are the means around their 10% and 90% points. Its count includes its share of the bonds, so a formally empty shell has one too.", "What a shell has below the lowest energy that is counted, as in the 2s bands of N, O and F, is left out, so its count can be short.", "Energies are from the valence-band top, and states are counted down to −12 eV, or −17 for Cs 5p. A shell may have gaps between its marks, so its centre is a mean and needn't be a level. Weight in a distant band can pull a mark far out, and the centre too.", "The shares of the highest filled and the lowest empty state are means over any states that are degenerate with them. Those within 0.3 eV can differ, since a flatter band nearby can outweigh that state.", "The rest of the states lies in shells that aren't named, such as most elements' outer s, or in no orbital, as between the atoms. Most metals' empty p shells aren't projected on, so their neighbours' counts and shares take in part of that weight.", "The empty d shell of Cs isn't projected on, so the other atoms' shares take in part of that weight.", "These states are calculated without spin–orbit coupling, which would split Cs 5p.", "The remaining notes are on the crystal's structure and ground state.", "r²SCAN can choose the wrong magnetic order, or give one to a crystal that really has none."], "caution": "The crystal's structure or ground state is in some doubt; see the notes after the results.", "structure": {"cell": {"a": 5.226, "b": 5.166, "c": 5.503, "alpha": 88.29, "beta": 97.34, "gamma": 104.75}, "sites": [["Cs", "1a", 0, 0, 0], ["Rh", "1h", 0.5, 0.5, 0.5], ["H", "1f", -0.5, 0, 0.5], ["F", "2i", 0.1561, 0.2908, 0.5438], ["F", "2i", 0.3642, 0.6024, 0.1862], ["F", "2i", 0.4406, 0.8294, 0.6347]], "relaxed_in": "r²SCAN", "starting_structure": "a calculated one from the Alexandria database"}, "values": {"filled_shells": {"Cs 5p": {"electrons_per_atom": 6.0, "centre_eV": -5.6, "lower_mark_eV": -6.2, "upper_mark_eV": -4.4}, "Rh 4d": {"electrons_per_atom": 6.7, "centre_eV": -3.21, "lower_mark_eV": -6.3, "upper_mark_eV": -0.2}, "H 1s": {"electrons_per_atom": 0.3, "centre_eV": -8.56, "lower_mark_eV": -8.8, "upper_mark_eV": -6.6}, "F 2p": {"electrons_per_atom": 5.5, "centre_eV": -3.75, "lower_mark_eV": -6.4, "upper_mark_eV": -1.8}}, "shares_within_0.3_eV_of_the_valence_band_top_percent": {"Rh 4d": 58, "F 2p": 40, "the rest": 1}, "shares_within_0.3_eV_of_the_conduction_band_bottom_percent": {"Rh 4d": 63, "F 2p": 35, "the rest": 2}, "shares_of_the_highest_filled_state_percent": {"Rh 4d": 57, "F 2p": 42, "the rest": 1}, "shares_of_the_lowest_empty_state_percent": {"Rh 4d": 64, "F 2p": 33, "the rest": 3}, "other_spins_edge_below_the_valence_band_top_eV": 0.26, "other_spins_edge_above_the_conduction_band_bottom_eV": 1.43, "top_and_bottom_have_opposite_spins": false}, "ground_state": {"method": "r²SCAN", "program": "our DFT code", "energy_above_hull_meV_per_atom": 15, "magnetic_order": "ferromagnetic", "kind_of_order_is_decided_in_this_method": false}, "notes_on_the_results": {"notes": ["The highest energy at which Cs 5p holds most of the states is −5.50 eV, with no empty range between that and the next filled states.", "The remaining notes are on the crystal's structure and ground state.", "The crystal's relaxation moved far from the starting structure.", "The magnetic order is undecided, since the lowest states are too close to rank with confidence.", "The gap depends on the order: in r²SCAN and on the same k-points, another state, with opposed spins and no net moment, has a gap that is 0.09 eV wider.", "Without a U, the gap in r²SCAN of a compound with moments on an open d shell can be several times too narrow.", "The ground state leaves out spin–orbit coupling, which is strong on Rh, and can change or remove the moments, and with them the order and any gap."]}, "run_times": {"this_property": ["Our DFT code, r²SCAN single point with density of states (9 atoms, 6×6×6 k-mesh, 1,210-point k-mesh for the density of states, spin-polarised): 36 s on 16 vCPUs (AMD EPYC)."]}}